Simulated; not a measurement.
{"formula": "BiIn2MoO8", "space_group": "Cmmm", "property": "electric field gradients and quadrupole couplings", "method": {"name": "r²SCAN", "program": "dft", "known_error": "In our tests on 74 crystals, 83 quadrupole couplings of various elements lay typically 10% from the measured ones, and within 25% four times in five, though small ones can be far off."}, "notes": ["The gradients are for atoms at rest. Vzz is the tensor's principal value of largest size. A coupling is the size of eQVzz/h, for the isotope's tabulated quadrupole moment Q (Stone, IAEA, INDC(NDS)-0833, 2021, and for Bi arXiv:2503.19488). A site's number counts its element's sites in the structure's order. The gradients are calculated with harder PAW data than usual, which can change the gradients at elements other than Bi by about a tenth.", "Spin–orbit coupling is left out, which can move the gradients at and beside Bi and In. In our tests it moved some heavy elements' by next to nothing, and Bi's in Bi₂Se₃ by over half."], "caution": "Some of these results are doubtful; see the notes after them.", "structure": {"cell": {"a": 6.781, "b": 6.953, "c": 6.581}, "sites": [["Bi", "2a", 0, 0, 0], ["In", "4l", 0, 0.5, 0.2589], ["Mo", "2d", 0, 0, 0.5], ["O", "4g", 0.312, 0, 0], ["O", "4h", 0.2844, 0, 0.5], ["O", "8n", 0, 0.1862, 0.2826]], "relaxed_in": "r²SCAN", "starting_structure": "a calculated one from the Alexandria database"}, "values": {"sites": {"Bi": {"Vzz_1e21_V_per_m2": -40.5, "asymmetry": 0.45, "Vzz_axis": "along a (towards a neighbouring O)", "isotope": "209Bi", "quadrupole_coupling_size_MHz": 414, "highest_NQR_line_MHz": 67.8}, "In": {"Vzz_1e21_V_per_m2": -7.11, "asymmetry": 0.42, "isotope": "115In", "quadrupole_coupling_size_MHz": 133, "highest_NQR_line_MHz": 21.8}, "Mo": {"Vzz_1e21_V_per_m2": -3.58, "asymmetry": 0.54, "isotope": "95Mo", "quadrupole_coupling_size_MHz": 1.91, "highest_NQR_line_MHz": 0.544}, "O1": {"Vzz_1e21_V_per_m2": -9.79, "asymmetry": 0.99, "isotope": "17O", "quadrupole_coupling_size_MHz": 6.06, "highest_NQR_line_MHz": 1.61}, "O2": {"Vzz_1e21_V_per_m2": -5.16, "asymmetry": 0.41, "isotope": "17O", "quadrupole_coupling_size_MHz": 3.2, "highest_NQR_line_MHz": 0.93}, "O3": {"Vzz_1e21_V_per_m2": -6.37, "asymmetry": 0.78, "isotope": "17O", "quadrupole_coupling_size_MHz": 3.94, "highest_NQR_line_MHz": 1.08}}}, "ground_state": {"method": "r²SCAN", "program": "dft", "energy_above_hull_meV_per_atom": 104, "magnetic_order": "none"}, "notes_on_the_results": {"notes": ["By Löwdin's projections, Bi's p orbital along the axis of Vzz holds 0.54 electrons, and the two across it 0.50 each on average. These counts move charge from anions to cations, so they compare only between sites with like neighbours, and to about 0.03 electron. In our tests an imbalance of under 0.2 electron followed the gradient poorly.", "At In, Mo, O1, O2 and O3, a coarser mesh of k-points may change the gradient by up to a quarter, or by 0.04 × 10²¹ V/m² where it is small.", "Where the asymmetry is near 1, Vzz's sign and axis say little."]}, "run_times": {"this_property": ["r²SCAN single point with electric field gradients (12 atoms, 1,200 k-points, 800 eV cutoff): 33 s on 16 vCPUs (AMD EPYC).", "r²SCAN single point with electric field gradients (12 atoms, 576 k-points, 800 eV cutoff): 62 s on 4 vCPUs (AMD EPYC).", "r²SCAN single point (12 atoms, 576 k-points): 27 s on 4 vCPUs (AMD EPYC).", "Together these used 15 vCPU-minutes."]}}